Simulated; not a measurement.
{"formula": "UNiC2", "space_group": "P4/nmm", "property": "electric field gradients and quadrupole couplings", "method": {"name": "r²SCAN", "program": "our DFT code", "known_error": "In our tests on 74 crystals, none a known magnet or with a U, 83 quadrupole couplings lay typically 10% from the measured ones, but small ones can be far off, and in four salts with nearly degenerate d orbitals Fe's Mössbauer splittings were mostly 1.6 to 3 times too large."}, "notes": ["The gradients are for atoms at rest. Vzz is the tensor's principal value of largest size. A coupling is the size of eQVzz/h, for the isotope's tabulated quadrupole moment Q (Stone, IAEA, INDC(NDS)-0833, 2021). A site's number counts its element's sites in the structure's order.", "Spin–orbit coupling is left out, which can move the gradients at and beside U. In our tests it moved some heavy elements' by next to nothing, and Bi's in Bi₂Se₃ by over half.", "The gradient at Ni is less sure than the known error says. In our repeats of gradients over 0.3 × 10²¹ V/m² that passed our other checks, our DFT code's and VASP's sizes differed by over a quarter at 17 of 48 sites of Ni and 12 of 44 of Ir, against 4% of all others.", "The gradients are those of the magnetic state, whose order, uneven filling of the orbitals or slight distortion can give a site a gradient or an asymmetry that the structure's symmetry forbids. Where it makes a site's atoms differ, the largest is given. An NQR line leaves out the hyperfine field of that order, which would split it.", "The remaining notes are on the crystal's structure and ground state.", "A partly filled 5f shell has several states in r²SCAN, and a calculation can end in one that is up to 0.1 eV per atom above the lowest, with another gap and another ranking of the magnetic orders. In our tests, r²SCAN's volumes for metals with moments on uranium ran from 4% too small to 7% too large. In our tests against measurement, r²SCAN bound uranium's carbides too weakly, by 0.05 to 0.3 eV per atom, and most where they have least carbon.", "DFT can miss strong correlation in the 5f bands of uranium, so the real states at the Fermi level may be quite different.", "r²SCAN can give a metal moments that are too large, or that the real one lacks, and can choose the wrong order."], "caution": "Some of these results are doubtful; see the notes after them.", "structure": {"origin_choice": 2, "cell": {"a": 3.495, "c": 7.361}, "sites": [["U", "2c", 0.25, 0.25, 0.3208], ["Ni", "2a", 0.75, 0.25, 0], ["C", "2c", 0.25, 0.25, 0.6398], ["C", "2c", 0.25, 0.25, 0.8364]], "relaxed_in": "r²SCAN", "starting_structure": "a calculated one from the Materials Project"}, "values": {"sites": {"U": {"Vzz_1e21_V_per_m2": null}, "Ni": {"Vzz_1e21_V_per_m2": -2.77, "asymmetry": 0.0, "Vzz_axis": "along c", "isotope": "61Ni", "quadrupole_coupling_size_MHz": 10.9, "highest_NQR_line_MHz": 5.43}, "C1": {"Vzz_1e21_V_per_m2": -0.55, "asymmetry": 0.0}, "C2": {"Vzz_1e21_V_per_m2": -0.88, "asymmetry": 0.0}}}, "ground_state": {"method": "r²SCAN", "program": "our DFT code", "energy_above_hull_meV_per_atom": 20, "magnetic_order": "ferromagnetic"}, "notes_on_the_results": {"notes": ["In 10²¹ V/m², Vzz comes out as −0.78 (asymmetry 0.00) at U. That isn't given as a value, since the f shell may be partly filled, and this calculation can't be relied on for which of its orbitals are filled.", "By Löwdin's projections, Ni's d orbitals hold 8.69 electrons, and dxy + dx²−y² − (dxz + dyz)/2 − dz² is −0.06, with z along the axis of Vzz. These counts move charge from anions to cations, so they compare only between sites with like neighbours, and to about 0.03 electron. A positive imbalance makes Vzz more positive, but uneven p orbitals, which aren't counted, often outweigh it.", "At C1 and C2, a coarser mesh of k-points may change the gradient by up to a quarter, or by 0.04 × 10²¹ V/m² where it is small.", "The remaining notes are on the crystal's structure and ground state.", "The ground state's moments on uranium are the spins alone, without the orbital moments that spin–orbit coupling brings. The real moments on uranium, and their order, may be quite different, and in many such metals they vanish."]}, "run_times": {"this_property": ["Our DFT code, r²SCAN single point with electric field gradients, 2 runs (8 atoms, spin-polarised): 39 s (1,944 k-points) and 60 s (4,536 k-points) on 16 vCPUs (AMD EPYC).", "Our DFT code, r²SCAN single point (8 atoms, 968 k-points, spin-polarised): 73 s on 4 vCPUs (AMD EPYC).", "Together these used 31 vCPU-minutes."]}}